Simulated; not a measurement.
{"material": "P6₃/mmc Cr₂AlC(10-10) on Fm-3m ThP(100)", "family": "joints between two conductors", "design": {"substrate": "ThP", "film": "Cr2AlC", "fit": 1}, "method": "One abrupt interface between two stoichiometric slabs in vacuum, at 0 K, with the film strained to the substrate. Indices are on the axes of each space group's standard setting. Each crystal was relaxed beforehand in r²SCAN+rVV10 in VASP. The learned potential PET-MAD ranked its faces and endings, and with D3 chose the arrangement, and but for magnetic metals and some other magnets set the film's thinning and inner displacements and each slab's far face, which DFT holds as they are. r²SCAN+rVV10 in our DFT code (PAW, 480 eV, dipole correction) relaxed up to 6 Å on each side of the interface, and the same atoms of each slab alone, for up to three pairs of endings. The values are those of the pair with the highest work of separation less the cost of its two cuts, which is the potential's less what the bare slabs gain in DFT.", "check_against_measurements": {"summary": "The works were compared with published values for 30 pairs. The 6 pairs of solid elements, whose values rest on estimated surface energies, were 0.27 J/m² off (root mean square), but the 24 of a metal on a carbide, nitride or boride, mostly measured as liquid drops and then raised by 28% (the median by which the solid metals' calculated surface energies exceed their liquids' measured surface tensions), were 1.3 J/m² too high on average, and their differences hardly beat predicting none (1.15 against 1.26 J/m²). The work functions of 41 faces, nearly all of elements, were 0.31 eV off, and 0.11 eV too low on average. Works between other compounds, and the distance, are unchecked. About a fifth of the library was added after this comparison: most of its magnets, ordered alloys and semimetals, every crystal of over 24 atoms, and those with Pr, Nd or a noble gas.", "properties": {"work of separation": {"bar": "missed, with an error in a change of 1.18 J/m², against a bar of 0.45 and 1.44 for predicting no change", "least_change_taken_as_resolved": "1.45 J/m²"}, "contact potential": {"bar": "missed, with an error in a change of 0.41 eV, against a bar of 0.30 and 0.82 for predicting no change", "least_change_taken_as_resolved": "0.45 eV"}}}, "warnings": ["Cr₂AlC is taken to have no magnetic order, and so has no spin here, whether or not r²SCAN would give it a moment.", "Nothing tests how far the two crystals would react in time, or whether this interface could be grown. Other faces, endings or oxygen contents can give very different values."], "substrate": {"formula": "ThP", "space_group": "Fm-3m", "lattice_lengths_A": [5.854, 5.854, 5.854], "face": "(100)", "cells_in_the_ending": 1, "outer_planes_before_relaxing": "ThP, ThP at 2.9 Å", "on_the_relaxed_bare_face": "each element's outermost atom lies at a depth of 0.0 Å for P and 0.2 Å for Th", "bare_work_function_eV": 2.9}, "film": {"formula": "Cr2AlC", "space_group": "P6_3/mmc", "lattice_lengths_A": [2.824, 2.824, 12.603], "face": "(10-10)", "cells_in_the_ending": 1, "outer_planes_before_relaxing": "Al, Cr₂ at 0.8 Å, C₂ at 1.6 Å, Cr₂Al at 2.4 Å", "on_the_relaxed_bare_face": "each element's outermost atom lies at a depth of 0.0 Å for Al, 1.0 Å for Cr and 1.5 Å for C", "note": "The lattice lengths are the unstrained crystal's, and the bare levels the strained film's.", "bare_work_function_eV": 4.44}, "fit": "3 cells of Cr₂AlC(10-10) on 6 of ThP(100), with [1-210] along [011], in 102.8 Å² and 168 atoms; the film is strained by −1.5% and −2.3% in the plane and +1.7% along its normal", "values": {"work_of_separation_J_per_m2": 1.6, "shortest_distance_across_A": 2.28, "contact_potential_eV": 1.54}, "standard_errors": {}, "definitions": {"work_of_separation_J_per_m2": "The energy to part the interface into two relaxed slabs, with the film still strained.", "shortest_distance_across_A": "The shortest distance between an atom of the substrate and one of the film.", "contact_potential_eV": "The film's work function less the substrate's, on the bare faces that join."}, "search": ["the learned potential PET-MAD, with D3's dispersion, relaxed 32 placings, and has a work of separation of 1.74 J/m² for this one", "ThP ends, before relaxing and in one cell of its face, in ThP, ThP at 2.9 Å", "Cr₂AlC ends, before relaxing and in one cell of its face, in Al, Cr₂ at 0.8 Å, C₂ at 1.6 Å, Cr₂Al at 2.4 Å"], "other_endings": [], "bonding": "shortest distance across 2.28 Å (Cr–P, the film's atom first); contacts within 1.17 times their covalent radii and 0.7 Å of both atoms' shortest: Cr–P 5.8 per nm² at 2.28–2.52 Å, Al–P 1.9 per nm² at 2.56 Å, C–Th 3.9 per nm² at 2.74 Å, Al–Th 3.9 per nm² at 2.78–3.06 Å, Cr–Th 3.9 per nm² at 3.05 Å", "structure": {"cell_A": [[8.279, 0.0, 0.0], [0.0, 12.419, 0.0], [0.0, 0.0, 38.4]], "symbols": "Th P Th P Th P Th P Th P Th P Th P Th P Th P Th P Th P Th P Th P Th P Th P Th P Th P Th P Th P Th P Th P Th P Th P Th P Al Cr Cr C C Cr Cr Al Cr Cr Al C C Cr Cr Al Cr Cr Al C C Cr Cr Al Cr Cr Al C C Cr Cr Al Cr Cr Al C C Cr Cr Al Al Cr Cr C C Cr Cr Al Cr Cr Al C C Cr Cr Al Cr Cr Al C C Cr Cr Al Cr Cr Al C C Cr Cr Al Cr Cr Al C C Cr Cr Al Al Cr Cr C C Cr Cr Al Cr Cr Al C C Cr Cr Al Cr Cr Al C C Cr Cr Al Cr Cr Al C C Cr Cr Al Cr Cr Al C C Cr Cr Al", "substrate_atoms": 48, "positions_from_the_learned_potential_A": [[2.08, 2.07, 7.85], [0.01, 12.42, 7.64], [0.0, 0.0, 10.64], [2.07, 2.07, 10.63], [2.07, 2.07, 13.61], [0.01, 0.02, 13.66], [8.23, 0.01, 16.73], [2.07, 2.07, 16.53], [2.08, 6.21, 7.85], [0.01, 4.14, 7.64], [0.0, 4.14, 10.64], [2.07, 6.21, 10.63], [2.07, 6.18, 13.57], [0.01, 4.11, 13.66], [8.23, 4.13, 16.73], [2.07, 6.26, 16.69], [2.08, 10.35, 7.85], [0.01, 8.28, 7.64], [0.0, 8.28, 10.64], [2.07, 10.35, 10.63], [2.07, 10.38, 13.57], [0.02, 8.28, 13.39], [8.17, 8.28, 16.11], [2.07, 10.29, 16.69], [6.22, 2.07, 7.85], [4.15, 12.42, 7.64], [4.14, 0.0, 10.64], [6.21, 2.07, 10.63], [6.21, 2.07, 13.59], [4.13, 0.02, 13.66], [4.18, 0.01, 16.73], [6.21, 2.06, 16.53], [6.22, 6.21, 7.85], [4.15, 4.14, 7.64], [4.14, 4.14, 10.64], [6.21, 6.21, 10.63], [6.21, 6.16, 13.47], [4.13, 4.11, 13.66], [4.18, 4.13, 16.72], [6.21, 6.13, 16.26], [6.22, 10.35, 7.85], [4.15, 8.28, 7.64], [4.14, 8.28, 10.64], [6.21, 10.35, 10.63], [6.21, 10.4, 13.47], [4.12, 8.28, 13.39], [4.25, 8.27, 16.11], [6.21, 10.42, 16.26], [7.59, 2.07, 30.76], [0.69, 4.08, 29.83], [0.69, 0.05, 29.83], [7.59, 11.26, 29.37], [7.58, 5.29, 29.37], [0.69, 6.21, 28.4], [0.69, 10.34, 28.4], [0.69, 2.07, 28.37], [7.59, 4.15, 27.63], [7.59, 12.4, 27.63], [7.58, 8.28, 27.68], [0.69, 11.34, 26.79], [0.69, 5.22, 26.79], [2.07, 6.27, 25.95], [2.07, 10.28, 25.95], [2.07, 2.06, 25.98], [0.69, 4.11, 25.17], [0.69, 0.03, 25.17], [0.69, 8.27, 25.12], [7.58, 11.38, 24.35], [7.59, 5.17, 24.35], [0.69, 6.22, 23.5], [0.69, 10.34, 23.5], [0.67, 2.06, 23.53], [7.57, 4.09, 22.71], [7.57, 0.04, 22.71], [7.66, 8.27, 22.88], [0.67, 11.43, 21.87], [0.67, 5.12, 21.87], [2.07, 6.15, 21.06], [2.07, 10.4, 21.06], [2.07, 2.07, 21.02], [0.67, 4.07, 20.29], [0.67, 0.06, 20.29], [0.79, 8.27, 20.63], [7.6, 11.56, 19.22], [7.6, 4.99, 19.22], [0.76, 6.21, 18.77], [0.76, 10.34, 18.78], [7.51, 8.28, 18.83], [2.07, 2.07, 30.76], [3.44, 4.08, 29.83], [3.45, 0.05, 29.83], [2.07, 11.26, 29.37], [2.06, 5.29, 29.37], [3.45, 6.21, 28.4], [3.45, 10.34, 28.4], [3.45, 2.07, 28.37], [2.07, 4.15, 27.63], [2.07, 12.4, 27.63], [2.07, 8.28, 27.68], [3.45, 11.34, 26.79], [3.45, 5.22, 26.79], [4.83, 6.27, 25.95], [4.83, 10.28, 25.95], [4.83, 2.06, 25.98], [3.45, 4.11, 25.17], [3.45, 0.03, 25.17], [3.44, 8.27, 25.12], [2.06, 11.38, 24.35], [2.07, 5.17, 24.35], [3.44, 6.22, 23.5], [3.44, 10.34, 23.5], [3.46, 2.06, 23.53], [2.07, 4.07, 22.73], [2.07, 0.06, 22.73], [2.07, 8.27, 22.85], [3.46, 11.43, 21.87], [3.46, 5.12, 21.87], [4.81, 6.19, 20.94], [4.81, 10.36, 20.94], [4.85, 2.07, 21.02], [3.47, 4.07, 20.29], [3.47, 0.06, 20.28], [3.34, 8.27, 20.63], [2.07, 11.62, 19.36], [2.07, 4.94, 19.36], [3.37, 6.21, 18.77], [3.37, 10.34, 18.78], [2.07, 8.27, 18.28], [4.83, 2.07, 30.76], [6.2, 4.08, 29.83], [6.21, 0.05, 29.83], [4.83, 11.26, 29.37], [4.82, 5.29, 29.37], [6.21, 6.21, 28.4], [6.21, 10.34, 28.4], [6.21, 2.07, 28.37], [4.83, 4.15, 27.63], [4.83, 12.4, 27.63], [4.83, 8.28, 27.68], [6.2, 11.34, 26.79], [6.21, 5.22, 26.79], [7.59, 6.27, 25.95], [7.59, 10.28, 25.95], [7.58, 2.06, 25.98], [6.21, 4.11, 25.17], [6.2, 0.03, 25.17], [6.2, 8.27, 25.12], [4.82, 11.38, 24.35], [4.83, 5.17, 24.35], [6.21, 6.23, 23.47], [6.21, 10.33, 23.47], [6.21, 2.06, 23.53], [4.84, 4.09, 22.71], [4.84, 0.04, 22.71], [4.75, 8.27, 22.88], [6.21, 11.41, 21.81], [6.21, 5.14, 21.82], [7.6, 6.19, 20.94], [7.6, 10.36, 20.94], [7.56, 2.07, 21.02], [6.21, 4.1, 20.22], [6.21, 0.03, 20.22], [6.21, 8.27, 20.9], [4.81, 11.56, 19.22], [4.81, 4.99, 19.22], [6.21, 6.14, 18.52], [6.21, 10.41, 18.52], [4.9, 8.28, 18.83]], "relaxed_positions_A": [[2.08, 2.07, 7.85], [0.01, 12.42, 7.64], [0.0, 0.0, 10.64], [2.07, 2.07, 10.63], [2.07, 2.07, 13.57], [0.01, 0.02, 13.68], [8.25, 0.01, 16.76], [2.07, 2.07, 16.5], [2.08, 6.21, 7.85], [0.01, 4.14, 7.64], [0.0, 4.14, 10.64], [2.07, 6.21, 10.63], [2.07, 6.18, 13.56], [0.01, 4.12, 13.68], [8.25, 4.13, 16.76], [2.07, 6.28, 16.65], [2.08, 10.35, 7.85], [0.01, 8.28, 7.64], [0.0, 8.28, 10.64], [2.07, 10.35, 10.63], [2.07, 10.38, 13.56], [0.02, 8.28, 13.4], [8.16, 8.28, 16.11], [2.07, 10.28, 16.65], [6.22, 2.07, 7.85], [4.15, 12.42, 7.64], [4.14, 0.0, 10.64], [6.21, 2.07, 10.63], [6.21, 2.07, 13.56], [4.13, 0.02, 13.68], [4.17, 0.01, 16.76], [6.21, 2.07, 16.53], [6.22, 6.21, 7.85], [4.15, 4.14, 7.64], [4.14, 4.14, 10.64], [6.21, 6.21, 10.63], [6.21, 6.15, 13.47], [4.13, 4.12, 13.68], [4.17, 4.13, 16.76], [6.21, 6.1, 16.26], [6.22, 10.35, 7.85], [4.15, 8.28, 7.64], [4.14, 8.28, 10.64], [6.21, 10.35, 10.63], [6.21, 10.4, 13.47], [4.13, 8.28, 13.4], [4.26, 8.28, 16.11], [6.21, 10.45, 16.26], [7.59, 2.07, 30.82], [0.69, 4.08, 29.89], [0.69, 0.05, 29.89], [7.59, 11.26, 29.43], [7.59, 5.29, 29.43], [0.69, 6.21, 28.46], [0.69, 10.34, 28.46], [0.69, 2.06, 28.43], [7.59, 4.15, 27.68], [7.59, 12.4, 27.69], [7.59, 8.28, 27.74], [0.69, 11.33, 26.85], [0.69, 5.22, 26.85], [2.07, 6.27, 26.01], [2.07, 10.28, 26.01], [2.07, 2.06, 26.04], [0.69, 4.11, 25.23], [0.69, 0.02, 25.23], [0.69, 8.27, 25.18], [7.59, 11.38, 24.41], [7.59, 5.17, 24.41], [0.69, 6.2, 23.55], [0.69, 10.35, 23.55], [0.67, 2.07, 23.57], [7.57, 4.09, 22.76], [7.57, 0.04, 22.76], [7.67, 8.28, 22.92], [0.68, 11.46, 21.9], [0.68, 5.09, 21.9], [2.07, 6.15, 21.13], [2.07, 10.4, 21.13], [2.07, 2.07, 21.01], [0.67, 4.09, 20.29], [0.67, 0.04, 20.29], [0.79, 8.28, 20.63], [7.6, 11.51, 19.27], [7.6, 5.04, 19.27], [0.75, 6.25, 18.8], [0.75, 10.3, 18.8], [7.49, 8.28, 18.81], [2.07, 2.07, 30.82], [3.45, 4.08, 29.89], [3.45, 0.05, 29.89], [2.07, 11.26, 29.43], [2.07, 5.29, 29.43], [3.45, 6.21, 28.46], [3.45, 10.34, 28.46], [3.45, 2.06, 28.43], [2.07, 4.15, 27.68], [2.07, 12.4, 27.69], [2.07, 8.28, 27.74], [3.45, 11.33, 26.85], [3.45, 5.22, 26.85], [4.83, 6.27, 26.01], [4.83, 10.28, 26.01], [4.83, 2.06, 26.04], [3.45, 4.11, 25.23], [3.45, 0.02, 25.23], [3.45, 8.27, 25.18], [2.07, 11.38, 24.41], [2.07, 5.17, 24.41], [3.45, 6.2, 23.55], [3.44, 10.35, 23.55], [3.46, 2.07, 23.57], [2.07, 4.07, 22.79], [2.07, 0.07, 22.79], [2.07, 8.28, 22.88], [3.46, 11.46, 21.9], [3.46, 5.09, 21.9], [4.82, 6.2, 21.04], [4.82, 10.35, 21.04], [4.85, 2.07, 21.0], [3.47, 4.09, 20.29], [3.46, 0.04, 20.29], [3.34, 8.28, 20.63], [2.07, 11.56, 19.4], [2.07, 5.0, 19.39], [3.38, 6.25, 18.8], [3.38, 10.3, 18.8], [2.07, 8.28, 18.25], [4.83, 2.07, 30.82], [6.21, 4.08, 29.89], [6.21, 0.05, 29.89], [4.83, 11.26, 29.43], [4.83, 5.29, 29.43], [6.21, 6.21, 28.46], [6.21, 10.34, 28.46], [6.21, 2.06, 28.43], [4.83, 4.15, 27.68], [4.83, 12.4, 27.69], [4.83, 8.28, 27.74], [6.21, 11.33, 26.85], [6.21, 5.22, 26.85], [7.59, 6.27, 26.01], [7.59, 10.28, 26.01], [7.59, 2.06, 26.04], [6.21, 4.11, 25.23], [6.21, 0.02, 25.23], [6.21, 8.27, 25.18], [4.83, 11.38, 24.41], [4.83, 5.17, 24.41], [6.21, 6.22, 23.53], [6.21, 10.33, 23.53], [6.21, 2.07, 23.58], [4.84, 4.09, 22.76], [4.84, 0.04, 22.76], [4.75, 8.28, 22.92], [6.21, 11.43, 21.86], [6.21, 5.12, 21.86], [7.6, 6.2, 21.04], [7.6, 10.35, 21.04], [7.57, 2.07, 21.0], [6.21, 4.12, 20.24], [6.21, 0.01, 20.24], [6.21, 8.28, 20.91], [4.81, 11.51, 19.27], [4.81, 5.04, 19.27], [6.21, 6.15, 18.55], [6.21, 10.4, 18.55], [4.92, 8.28, 18.82]], "largest_force_eV_per_A": 0.037}, "run_times": ["structure search with the learned potential PET-MAD and D3 (168 atoms): 361 s on 16 vCPUs (AMD EPYC).", "r²SCAN+rVV10 relaxation of a slab in our DFT code, 3 runs (48 to 168 atoms): 41 to 425 s each on 16 vCPUs (AMD EPYC).", "r²SCAN+rVV10 single point of a slab in our DFT code, 3 runs (48 to 168 atoms): 68 to 551 s each on 16 vCPUs (AMD EPYC)."]}